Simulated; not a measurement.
{"property": "formation energy and charge levels of a defect in a 2D semiconductor or insulator", "host": "monolayer h-BN (honeycomb)", "formula": "BN", "defect": "Re on a site of B beside a vacancy on a site of N", "symbol": "Re_B–v_N", "series": ["Atoms on a site of B, beside a vacancy on a site of N, in monolayer h-BN, with what is put in changing", "Monolayers with Re on the site of a cation beside a vacancy on the site of an anion, with the host changing"], "method": "Plane-wave PAW DFT in our DFT code, on a free-standing monolayer that repeats only in its plane, with no symmetry and no vibrations. r²SCAN+rVV10 made 81 rough relaxations in a cell of 50 sites at one k-point, from different sites, remade bonds, random moves and net spins, and from the lowest neutral shapes among 120 relaxations in a learned potential. The search had no starts from the learned potential PET-MAD. In 3,051 other cases its starts gave a neutral form over 0.1 eV (4% of a typical gap) below the other first starts' in 1.0%, and such a form of another defect in 2.4%. That test covered only neutral states. r²SCAN+rVV10 relaxed the lowest few at each charge in the main cell of 162 sites at Γ, and HSE06, which has no dispersion here, relaxed the lowest few of those, and each charge's shape at the next. r²SCAN+rVV10 also tried HSE06's lowest. rev-vdW-DF2 relaxed only r²SCAN+rVV10's lowest, or failing that HSE06's. Each of these three functionals has its own lattice, which is held. Forces were brought under 0.025 eV/Å. The charges from −2 to +2 were tried. The screened hybrid is a single point on HSE06's structure. It is r²SCAN with a share of exact exchange that follows the sheet's calculated screening, from 18% at short range to 100% at long range. Spin–orbit coupling is only in the values that name it, which are single points with any moment along the normal. Each listed charge's lowest state in the main cell was tested by our DFT code's search for lower electronic states. A charged cell is corrected to a lone defect by our own form of the dielectric-slab correction (after Komsa and others, Phys. Rev. X 4, 031044), with r²SCAN+rVV10's static polarisabilities and the far atoms' potentials. The large cell has 288 sites.", "lab_check_and_known_error": "This kind missed its lab check for levels, sites and ionisation energies, and passed it for the type of doping. The levels were measured by tunnelling in Mo and W dichalcogenides on substrates, while these sheets are free, and are themselves uncertain by 0.1 to 0.35 eV. With spin–orbit shifts added, HSE06's one-electron levels missed 21 measured depths by 0.30 eV on average (14% of the gap, against a mark of 10%), mostly by being shallower, and ordered 87% of clearly different pairs rightly. Its charge transition levels missed 12 by 0.29 eV (15%), the screened hybrid's by 0.27 (14%), and both ordered only 55% rightly. HSE06 had the measured type of doping in 24 of 26 cases, and the site, shape or spin in 10 of 14, some of them measured on thicker crystals, and two hosts' ionisation energies missed by 3% on average. Before doubtful measurements were set aside those were 25 of 29, 10 of 15 and, for three hosts, 6%. No formation energy was checked against a measurement. In r²SCAN+rVV10, and mostly in Mo and W dichalcogenides, a cell about twice as large moved formation energies and levels by 0.02 eV on average (under 1% of the mean energy or gap), though a shallow carrier's can move by 0.2. In that functional VASP repeated 49 formation energies to 0.02 eV on average (0.7% of their mean size), and 99 levels to under 0.01 eV (0.3% of the gap). In 59 cases from across this kind, a search with three times the starts found an HSE06 state that was over 0.1 eV lower (4% of a typical gap) at 10 of 195 charges, by up to 0.85 eV, though at none in a Mo or W dichalcogenide.", "definitions": "A defect counts as named while its guests stay near their sites and no other atom leaves its own by most of a bond. Other defects of the same atoms, such as swaps, weren't searched in full. Charge transition levels are thermodynamic, between the lowest shapes and spins found at each charge, and include the weakly screened energy of charging a sheet in vacuum. Of the band gaps, only the screened hybrid's and G₀W₀'s have that energy too, so a level just beyond another method's edge (a negative depth) can be inside a free sheet's gap. The screened hybrid's depths can be a few tenths of an eV too large, as its gap is mostly wider than G₀W₀'s and lacks spin–orbit coupling. A substrate or a dielectric would narrow the gap, and make donors and acceptors shallower. A carrier spreads over the cell if its mean weight on the outer half of the atoms is over 60% of that on all. A charge that is only such a carrier isn't counted, and a method that doesn't hold a charge has no value for its levels. A defect that is positive at mid-gap acts as a donor, and one that is negative as an acceptor, while a neutral one may still be a deep trap. There two charges are given where a level lies within 0.1 eV, and a neutral defect's spread carrier counts as given up. The screening length is 2π times the in-plane polarisability. One-electron levels are Kohn–Sham eigenvalues above that method's valence band, aligned by the far atoms with no charge correction. They're among the ten bands on either side of the last filled one, less those that spread over the cell. Without spin or spin–orbit coupling each holds two electrons. HSE06's solid reservoirs have r²SCAN+rVV10's cells, which are scaled to its own minimum unless they hold layers, chains or molecules. In a limit that is rich in one of the host's elements, the monolayer sets the other's, and no further compound is considered. A method in which the monolayer is unstable against its elements has no such limits. Heights count from the bent sheet, and nearest atoms are in Å from the defect's middle, with z along the normal. Moments are Hirshfeld's. A small v is a vacancy.", "notes": ["The bottom of this sheet's conduction band is a weakly bound state near the vacuum level, so depths from it are less sure.", "HSE06 suits metals poorly, so its formation energies that rest on metallic Re are less sure, though the levels don't rest on that. In HSE06, r²SCAN+rVV10 and rev-vdW-DF2 that metal has a cohesion of about 6.8, 8.0 and 8.1 eV an atom.", "Re_B–v_N(-1) bends or strains the whole cell, so its energy depends on the cell's size.", "At the charge +2, HSE06 didn't hold a further hole at the defect.", "At the charge -2, HSE06 didn't hold a further electron at the defect."], "host_values": {"lattice_constants_Å": {"HSE06": [2.495], "r²SCAN+rVV10": [2.499], "rev-vdW-DF2": [2.509]}, "bonds_in_HSE06_Å": {"B–N": [1.44]}, "band_gap_eV": {"HSE06": 5.67, "screened hybrid": 7.72, "r²SCAN+rVV10": 5.21, "rev-vdW-DF2": 4.36, "r²SCAN+rVV10 with spin–orbit coupling": 5.21, "G₀W₀ from r²SCAN, on HSE06's structure": 7.34}, "valence_band_from_the_vacuum_eV": {"HSE06": -6.57, "screened hybrid": -7.85, "r²SCAN+rVV10": -6.04, "rev-vdW-DF2": -5.97, "r²SCAN+rVV10 with spin–orbit coupling": -6.04}, "static_screening_length_in_r²SCAN+rVV10_Å": 8.6, "formation_energy_eV_per_formula_unit": {"HSE06": -2.67, "r²SCAN+rVV10": -2.69, "rev-vdW-DF2": -2.55}}, "formation_energy_when_neutral_eV": {"from hcp Re, α-B and N₂ gas": {"HSE06": 10.92, "r²SCAN+rVV10": 11.2, "rev-vdW-DF2": 10.9, "r²SCAN+rVV10 in the large cell": 11.19}, "on the two limits": "They are lower bounds, since a guest's own compounds with the host's elements may form first, which can raise them by several eV.", "B-rich, with Re from hcp Re": {"HSE06": 8.25, "r²SCAN+rVV10": 8.51, "rev-vdW-DF2": 8.35}, "N-rich, with Re from hcp Re": {"HSE06": 8.25, "r²SCAN+rVV10": 8.51, "rev-vdW-DF2": 8.35}}, "energy_to_part_it_into_its_two_neutral_defects_eV": {"HSE06": 5.75, "r²SCAN+rVV10": 5.65, "rev-vdW-DF2": 5.69}, "charge_with_the_Fermi_level_at_mid_gap": {"HSE06": "0", "screened hybrid": "0", "r²SCAN+rVV10": "0", "rev-vdW-DF2": "0"}, "charges_stable_within_the_gap": {"HSE06": [1, 0, -1], "screened hybrid": [1, 0, -1]}, "charge_transition_levels": [{"transition": "(+1/0)", "from_the_vacuum_eV": {"HSE06": -5.6, "screened hybrid": -5.68, "r²SCAN+rVV10": -5.52, "rev-vdW-DF2": -5.72, "r²SCAN+rVV10 with spin–orbit coupling": -5.52, "r²SCAN+rVV10 in the large cell": -5.52}, "above_the_valence_band_eV": {"HSE06": 0.97, "screened hybrid": 2.17, "r²SCAN+rVV10": 0.53, "rev-vdW-DF2": 0.25, "r²SCAN+rVV10 with spin–orbit coupling": 0.52, "r²SCAN+rVV10 in the large cell": 0.52}, "below_the_conduction_band_eV": {"HSE06": 4.7, "screened hybrid": 5.55, "r²SCAN+rVV10": 4.68, "rev-vdW-DF2": 4.11, "r²SCAN+rVV10 with spin–orbit coupling": 4.68, "r²SCAN+rVV10 in the large cell": 4.69}}, {"transition": "(0/-1)", "from_the_vacuum_eV": {"HSE06": -2.53, "screened hybrid": -2.74, "r²SCAN+rVV10": -2.45, "rev-vdW-DF2": -2.3, "r²SCAN+rVV10 with spin–orbit coupling": -2.47, "r²SCAN+rVV10 in the large cell": -2.46}, "above_the_valence_band_eV": {"HSE06": 4.04, "screened hybrid": 5.11, "r²SCAN+rVV10": 3.59, "rev-vdW-DF2": 3.68, "r²SCAN+rVV10 with spin–orbit coupling": 3.57, "r²SCAN+rVV10 in the large cell": 3.58}, "below_the_conduction_band_eV": {"HSE06": 1.63, "screened hybrid": 2.61, "r²SCAN+rVV10": 1.62, "rev-vdW-DF2": 0.69, "r²SCAN+rVV10 with spin–orbit coupling": 1.64, "r²SCAN+rVV10 in the large cell": 1.62}}], "agreement_of_the_methods": "HSE06, r²SCAN+rVV10 and rev-vdW-DF2 agree on the sign of the formation energy from the elements, and span 0.30 eV, or 3% of the largest. HSE06, screened hybrid, r²SCAN+rVV10 and rev-vdW-DF2 agree on its charge at mid-gap. From the vacuum, the 4 functionals' (+1/0) levels span 0.20 eV, or 4% of HSE06's gap. From the vacuum, the 4 functionals' (0/-1) levels span 0.44 eV, or 8% of HSE06's gap.", "states": [{"charge": 1, "method": "HSE06", "net_spin_μB": 2, "structure": "One Re lies 0.70 Å along the normal and 0.54 Å sideways from a site of B, with 3 N at 1.88, 1.96 and 2.50 Å and 3 B at 2.12, 2.35 and 2.52 Å. A site of N is empty, and around it B–B is 2.57 Å, against 2.50 Å in the perfect sheet. The two sites are 1.44 Å apart. The sheet bends by 0.4 Å across the cell.", "largest_moments_μB": ["Re 1.64", "N 0.08", "N 0.06"], "Bader_charges_e": ["Re +1.07"], "one_electron_levels_in_the_gap_eV": {"HSE06": ["2.29: up, empty, 55% on Re, 23% on N, 22% on B", "3.37: up, empty, 43% on Re, 31% on B, 26% on N", "3.79: up, empty, 38% on B, 38% on Re, 24% on N", "5.46: up, empty, 55% on B, 31% on N, 14% on Re", "5.62: up, empty, 72% on B, 27% on N", "1.83: down, empty, 55% on Re, 26% on B, 19% on N", "2.52: down, empty, 67% on Re, 19% on N, 15% on B", "3.06: down, empty, 62% on Re, 20% on N, 18% on B", "3.88: down, empty, 45% on Re, 29% on B, 25% on N", "4.26: down, empty, 42% on B, 35% on Re, 23% on N", "5.63: down, empty, 59% on B, 34% on N, 7% on Re"], "r²SCAN+rVV10 with spin–orbit coupling": ["0.96: empty", "1.50: empty", "1.71: empty", "2.24: empty", "2.60: empty", "3.00: empty", "3.14: empty", "3.53: empty", "4.83: empty", "4.91: empty", "4.95: empty", "5.03 (×2): empty", "5.12: empty", "5.15: empty", "5.20: empty"]}, "charge_correction_eV": 0.89, "nearest_atoms": ["Re 0.18 -0.17 0.76", "B -1.37 1.46 0.09", "B 1.20 1.58 0.13", "N 1.22 -1.34 -0.29", "N -1.40 -1.30 0.49", "N -1.32 2.89 0.00", "B -1.34 -2.75 0.27", "N 2.40 0.79 0.13", "B 1.15 -2.80 -0.18", "N 1.16 2.97 0.05", "B 2.48 -0.65 -0.15", "N -2.63 0.80 0.12", "B -2.65 -0.64 0.27", "N -0.09 -3.47 0.05", "B -0.10 3.67 0.01"]}, {"charge": 0, "method": "HSE06", "net_spin_μB": 1, "structure": "One Re lies 0.71 Å along the normal and 0.59 Å sideways from a site of B, with 3 N at 1.93, 1.99 and 2.47 Å and 3 B at 2.04, 2.25 and 2.51 Å. A site of N is empty, and around it B–B is 2.48 Å, against 2.50 Å in the perfect sheet. The two sites are 1.44 Å apart. The sheet bends by 0.4 Å across the cell.", "largest_moments_μB": ["Re 0.91"], "Bader_charges_e": ["Re +0.86"], "one_electron_levels_in_the_gap_eV": {"HSE06": ["0.44: up, filled, 46% on Re, 27% on B, 27% on N", "1.03: up, filled, 63% on Re, 22% on N, 15% on B", "1.22: up, filled, 53% on Re, 29% on N, 18% on B", "3.73: up, empty, 53% on Re, 27% on B, 20% on N", "4.92: up, empty, 44% on Re, 30% on B, 25% on N", "5.10: up, empty, 39% on Re, 36% on B, 25% on N", "0.70: down, filled, 40% on Re, 32% on B, 28% on N", "1.49: down, filled, 58% on Re, 23% on B, 19% on N", "3.90: down, empty, 67% on Re, 17% on B, 16% on N", "4.17: down, empty, 54% on Re, 27% on B, 18% on N", "5.19: down, empty, 45% on Re, 32% on B, 23% on N", "5.39: down, empty, 37% on B, 36% on Re, 27% on N"], "r²SCAN+rVV10 with spin–orbit coupling": ["0.49: filled", "0.70: filled", "1.00: filled", "1.22: filled", "1.51: filled", "2.78: empty", "3.00: empty", "3.37: empty", "4.01: empty", "4.22: empty", "4.37: empty", "4.58: empty"]}, "nearest_atoms": ["Re 0.20 -0.14 0.75", "B -1.34 1.43 0.25", "B 1.13 1.52 0.03", "N -1.39 -1.31 0.46", "N 1.23 -1.35 -0.34", "N -1.33 2.88 0.08", "B -1.34 -2.74 0.22", "N 2.39 0.77 0.08", "B 1.15 -2.78 -0.21", "N 1.15 2.94 -0.10", "B 2.47 -0.67 -0.18", "N -2.64 0.80 0.26", "B -2.64 -0.64 0.33", "N -0.10 -3.48 0.00", "B -0.11 3.64 -0.02"], "next_states_found": [{"higher_by_eV": {"HSE06": 0.04}, "net_spin_μB": 1, "structure": "One Re lies 0.88 Å along the normal and 0.52 Å sideways from a site of B, with 2 N at 1.96 Å and 4 B at 2.19 (×2) and 2.80 (×2) Å. A site of N is empty, and around it B–B is 2.56 Å, against 2.50 Å in the perfect sheet. The two sites are 1.44 Å apart. The sheet bends by 0.5 Å across the cell."}, {"higher_by_eV": {"HSE06": 0.23}, "net_spin_μB": 3, "structure": "One Re lies 0.90 Å along the normal and 0.57 Å sideways from a site of B, with 2 N at 1.97 and 2.01 Å and 3 B at 2.18, 2.21 and 2.82 Å. A site of N is empty, and around it B–B is 2.68 Å, against 2.50 Å in the perfect sheet. The two sites are 1.44 Å apart. The sheet bends by 0.6 Å across the cell."}]}, {"charge": -1, "method": "HSE06", "net_spin_μB": 4, "structure": "One Re lies 0.89 Å along the normal and 0.65 Å sideways from a site of B, with 2 N at 2.07 Å and 2 B at 2.13 Å. A site of N is empty, and around it B–B is 2.74 Å, against 2.50 Å in the perfect sheet. The two sites are 1.44 Å apart. The sheet bends by 0.9 Å across the cell.", "largest_moments_μB": ["Re 3.16", "B 0.15", "B 0.15", "N 0.10", "N 0.10"], "Bader_charges_e": ["Re +0.75"], "one_electron_levels_in_the_gap_eV": {"HSE06": ["0.27 (×2): up, filled, 67% on N, 18% on B, 16% on Re", "1.16: up, filled, 42% on N, 33% on B, 25% on Re", "1.35: up, filled, 71% on Re, 16% on N, 13% on B", "1.81: up, filled, 66% on Re, 20% on N, 14% on B", "2.73: up, filled, 54% on Re, 24% on B, 22% on N", "3.02: up, filled, 46% on Re, 28% on N, 26% on B", "5.66: up, empty, 40% on Re, 37% on B, 23% on N", "0.00: down, filled, 82% on N, 16% on B", "0.08: down, filled, 81% on N, 16% on B", "0.21: down, filled, 61% on N, 26% on B, 13% on Re", "0.55: down, filled, 80% on N, 15% on B, 5% on Re", "0.67: down, filled, 52% on N, 37% on B, 11% on Re", "1.79: down, filled, 45% on B, 31% on Re, 24% on N", "4.92: down, empty, 46% on Re, 40% on B, 14% on N"], "r²SCAN+rVV10 with spin–orbit coupling": ["0.02: filled", "0.07: filled", "0.16: filled", "0.27: filled", "0.32: filled", "0.54: filled", "0.62: filled", "1.17: filled", "1.40: filled", "1.69: filled", "1.97: filled", "2.53: filled", "3.00: filled", "3.93: empty", "4.76: empty", "4.91: empty", "5.08: empty", "5.17: empty"]}, "charge_correction_eV": 0.92, "nearest_atoms": ["Re 0.00 -0.05 1.61", "B -1.37 1.42 0.88", "B 1.37 1.42 0.89", "N -1.39 -1.40 0.88", "N 1.39 -1.40 0.89", "B 1.28 -2.80 0.66", "B -1.28 -2.80 0.66", "N -1.28 2.87 0.63", "N 1.28 2.87 0.65", "B -2.58 -0.71 0.56", "B 2.58 -0.71 0.57", "N -2.61 0.75 0.53", "N 2.61 0.75 0.54", "B 0.00 3.56 0.60", "N 0.00 -3.53 0.64"], "next_states_found": [{"higher_by_eV": {"HSE06": 0.1}, "net_spin_μB": 2, "structure": "One Re lies 0.92 Å along the normal and 0.59 Å sideways from a site of B, with 2 N at 2.00 and 2.05 Å and 3 B at 2.10, 2.14 and 2.81 Å. A site of N is empty, and around it B–B is 2.57 Å, against 2.50 Å in the perfect sheet. The two sites are 1.44 Å apart. The sheet bends by 0.7 Å across the cell."}, {"higher_by_eV": {"HSE06": 0.14}, "net_spin_μB": 2, "structure": "One Re lies 0.63 Å along the normal and 0.65 Å sideways from a site of B, with 3 B at 1.97, 2.17 and 2.46 Å and 3 N at 2.01, 2.03 and 2.40 Å. A site of N is empty, and around it B–B is 2.46 Å, against 2.50 Å in the perfect sheet. The two sites are 1.45 Å apart. The sheet bends by 0.6 Å across the cell."}]}], "lowest_neutral_shapes_of_the_search": [{"method": "r²SCAN+rVV10, roughly, in the small cell", "above_the_lowest_eV": 0.0, "net_spin_μB": 1, "structure": "One Re lies 0.70 Å along the normal and 0.58 Å sideways from a site of B, with 3 N at 1.93, 2.00 and 2.48 Å and 3 B at 2.05, 2.25 and 2.51 Å. A site of N is empty, and around it B–B is 2.48 Å, against 2.50 Å in the perfect sheet. The two sites are 1.44 Å apart. The sheet bends by 0.3 Å across the cell."}, {"method": "r²SCAN+rVV10, roughly, in the small cell", "above_the_lowest_eV": 0.08, "net_spin_μB": 1, "structure": "One Re lies 0.84 Å along the normal and 0.52 Å sideways from a site of B, with 2 N at 1.95 and 1.97 Å and 3 B at 2.15, 2.20 and 2.73 Å. A site of N is empty, and around it B–B is 2.53 Å, against 2.50 Å in the perfect sheet. The two sites are 1.44 Å apart. The sheet bends by 0.2 Å across the cell."}], "run_times": ["r²SCAN+rVV10 single point in our DFT code (50 atoms): 9 s on 4 vCPUs (AMD EPYC).", "r²SCAN+rVV10 rough relaxations of the search, up to eight in turn, in our DFT code, 17 runs (49 atoms): 121 to 3,625 s each on 4 vCPUs (AMD EPYC 9755).", "relaxations with a learned potential, and not DFT (49 atoms): 11 s on one shared H100.", "r²SCAN+rVV10 single point in our DFT code, 5 runs (161 to 162 atoms): 28 to 188 s each on 16 vCPUs (AMD EPYC, AMD EPYC 9755).", "r²SCAN+rVV10 relaxation in our DFT code, 16 runs (161 atoms): 160 to 1,887 s each on 16 vCPUs (AMD EPYC 9755, Intel Xeon 6975P-C).", "HSE06 single point in our DFT code (162 atoms): 16 s on one H200.", "HSE06 relaxation in our DFT code, 10 runs (161 atoms): 22 to 51 s each on one H100.", "HSE06 search for a lower electronic state in our DFT code, 4 runs (161 atoms): 36 to 51 s each on one H100.", "r²SCAN+rVV10 search for a lower electronic state in our DFT code, 7 runs (161 atoms): 290 to 1,670 s each on 16 vCPUs (AMD EPYC 9755).", "screened hybrid single point in our DFT code (162 atoms): 33 s on one H200.", "screened hybrid single point with a search for a lower electronic state in our DFT code, 3 runs (161 atoms): 103 to 153 s each on one H100.", "rev-vdW-DF2 single point in our DFT code (162 atoms): 27 s on 16 vCPUs (AMD EPYC).", "rev-vdW-DF2 relaxation with a search for a lower electronic state in our DFT code, 3 runs (161 atoms): 360 to 815 s each on 16 vCPUs (AMD EPYC 9755).", "r²SCAN+rVV10 spin–orbit single point in our DFT code (162 atoms): 14 s on one H200.", "r²SCAN+rVV10 spin–orbit single point with a search for a lower electronic state in our DFT code, 3 runs (161 atoms): 28 to 39 s each on one H100.", "r²SCAN+rVV10 single point in our DFT code (288 atoms): 11 s on one H200.", "r²SCAN+rVV10 relaxation in our DFT code, 3 runs (287 atoms): 25 to 30 s each on one H100."]}